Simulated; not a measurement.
{"formula": "AsP5", "space_group": "Cm", "property": "point defect", "of": {"defect": "C on P's site", "site": ["P", "2a", 0.6025, 0, 0.701]}, "method": {"name": "HSE06 supercell at one k-point, with the atoms held where r²SCAN+rVV10 left them after a search in PBEsol, and corrected for its size", "program": "VASP 6.6.1, with our DFT code for the band gap and the permittivities, our DFT code for the step to the valence-band top, and pydefect 0.10.1 for the correction", "known_error": "Only two deep acceptors' levels were checked, which were 0.06 and 0.13 eV deeper than measured. Any check of this hybrid's levels against measurement, here or in the notes, used r²SCAN's step from the supercell's highest filled level to the valence-band top. None was repeated with the hybrid's own step, which is used here. That step is calculated in our DFT code, and is taken to be the same in VASP."}, "notes": ["Only the nearest neighbours are listed, so longer bonds may be left out."], "caution": "Some of these results are doubtful; see the notes after them.", "structure": {"cell": {"a": 10.765, "b": 3.351, "c": 8.118, "beta": 121.87}, "sites": [["As", "2a", 0, 0, 0], ["P", "2a", 0.0369, 0, 0.4886], ["P", "2a", 0.2589, 0, 0.1387], ["P", "2a", 0.4263, 0, 0.7675], ["P", "2a", 0.6025, 0, 0.701], ["P", "2a", 0.7919, 0, 0.3449]], "relaxed_in": "r²SCAN+rVV10", "starting_structure": "a calculated one from the Alexandria database"}, "values": {"host_band_gap_eV": 0.77, "stable_charges": [0, -1], "transition_levels": [{"charges": "0/-1", "above_valence_band_eV": null, "below_conduction_band_eV": null}]}, "ground_state": {"method": "r²SCAN+rVV10", "program": "our DFT code", "energy_above_hull_meV_per_atom": 30, "magnetic_order": "none"}, "notes_on_the_results": {"notes": ["Charges from +1 to −1 were calculated, in a supercell of 48 atoms whose images lie 10.5 Å apart. There, at one mean-value k-point, away from Γ, VASP relaxed ten defect structures with PBEsol, and then, with r²SCAN+rVV10, the best at each charge that the defect held. A relaxation stops, often at its first step in the second functional, once it is predicted to gain under 4 meV more in the first or 8 meV in the second, and that gain is counted. One that runs out of steps may have up to 50 meV left. The size correction (after Kumagai and Oba) uses a static permittivity of 8.3 to 12.9 by axis, from our DFT code's perturbation theory with r²SCAN. That functional gives this crystal a direct gap of only 0.41 eV, so the permittivity is a rough one, from a coarse k-mesh that avoids the points of high symmetry. Of three sites it is on the one that is lowest at a charge of −1, by 0.05 and 0.57 eV in PBEsol. Its other charges were started only there, and on another site its levels may differ. Of the five sites that P has, only three were calculated.", "VASP then ran HSE06 on three of the defect's structures and on the perfect cell, with the atoms held. Those are the states that were stable in r²SCAN or might become so, and the hybrid hasn't tested any other charge. The valence-band top is the perfect cell's highest level, moved by HSE06's own step from its k-point to the true top, and the gap of 0.8 eV is HSE06's by our DFT code. The step from the perfect cell's highest filled level to the valence-band top is 0.41 eV, by two HSE06 runs in our DFT code on r²SCAN+rVV10's structures: the perfect supercell at its one k-point, and the crystal's own cell on a k-mesh. Having only one k-point shifts that level, usually downwards through the exact exchange, and counting the step from it cancels that error.", "A carrier is widely spread in the hybrid. In so small a cell its exchange with itself and the size correction then make its level too deep, so that isn't settled. In our tests such acceptors came out 0.15 to 0.35 eV deeper than measured.", "As the Fermi level rises through the gap, the defect's charge goes from 0 to −1. (0/−1) isn't settled, and came out 0.10 eV above the valence-band top and 0.68 eV below the conduction-band bottom. No positive state was found to be stable in the gap (though the crossing (+1/0) lies only 0.26 eV inside the valence band).", "Counting from the valence-band top, the study from r²SCAN+rVV10's energies, in the same gap, has (0/−1) shallow, about 0.053 eV from the valence-band top by a hydrogen-like model.", "At a charge of −1, it has 3 P at 1.80 Å, where P had 3 P at 2.23 Å, and lies 0.5 Å off the site. At a charge of 0, with one unpaired electron and 33% of the atoms' spin on one C and one P, it has 3 P at 1.80 Å, where P had 3 P at 2.23 Å, and lies 0.6 Å off the site.", "At a charge of 0 a carrier has a wide orbital, which in so small a cell gains up to 0.13 eV too much by exchange with itself, so it may be bound that much less.", "The remaining notes are on the crystal's structure and ground state.", "In r²SCAN+rVV10, a gap as narrow as this crystal's is often half the real one, or less."]}, "run_times": {"this_property": ["Our DFT code, r²SCAN single point, 2 runs (6 atoms): 6 s (81 k-points) and 12 s (300 k-points) on 4 vCPUs (AMD EPYC).", "Our DFT code, r²SCAN single point with band energies (6 atoms, 200 k-points, bands at 285 k-points): 12 s on 16 vCPUs (AMD EPYC).", "Our DFT code, r²SCAN single point with band energies (6 atoms, 200 k-points, bands at 16 k-points): 11 s on 4 vCPUs (AMD EPYC).", "Our DFT code, HSE06 single point with band energies (6 atoms, 135 k-points, bands at 5 k-points): 1.9 min on 16 vCPUs (Intel Xeon).", "Our DFT code, r²SCAN single point with band energies (6 atoms, 144 k-points, bands at 4 k-points): 5 s on 4 vCPUs (AMD EPYC).", "Our DFT code, r²SCAN DFPT permittivity and Born charges with their ground state (6 atoms, 81 k-points): 38 s on 16 vCPUs (AMD EPYC).", "Our DFT code, r²SCAN DFPT Γ-point phonons with their ground state (6 atoms, 81 k-points): 2.4 min on 16 vCPUs (AMD EPYC).", "pydefect, finite-size charge corrections, 13 runs: 2 to 4 s each on 4 vCPUs (AMD EPYC), summing to 33 s.", "Our DFT code, HSE06 single point of the perfect supercell for the step to the valence-band top (48 atoms, 1 k-point): 7 s on 16 vCPUs (Intel Xeon).", "Our DFT code, HSE06 single point with band edges for the step to the valence-band top (6 atoms, 160 k-points): 7 s on 16 vCPUs (Intel Xeon).", "Its runs, timed or not, include those on the perfect crystal, and the semilocal search for the defect's structures."]}}